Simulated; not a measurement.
{"formula": "BaBi2O4", "space_group": "C2/m", "property": "point defect", "of": {"defect": "Ba on Bi's site", "site": ["Bi", "4i", 0.0993, 0, 0.8142]}, "method": {"name": "HSE06 supercell at one k-point, with the atoms held where r²SCAN+rVV10 left them after a search in PBEsol, and corrected for its size", "program": "VASP 6.6.1, with our DFT code for the band gap and the permittivities, and pydefect 0.10.1 for the correction", "known_error": "This sort of defect wasn't checked systematically, but donors' levels deeper than 0.1 eV were 0.3 eV from measured ones on average, and anion vacancies' 0.5 eV; it binds localised holes less deeply than our study in r²SCAN, by up to 2 eV in the widest gaps."}, "notes": ["Charges from +3 to −1 were calculated, in a supercell of 56 atoms whose images lie 10.7 Å apart. There, at one mean-value k-point, away from Γ, VASP relaxed 19 defect structures with PBEsol, and then, with r²SCAN+rVV10, the best at each charge that the defect held. A relaxation stops, often at its first step in the second functional, once it is predicted to gain under 4 meV more in the first or 8 meV in the second, and that gain is counted. One that runs out of steps may have up to 50 meV left. The size correction (after Kumagai and Oba) uses a static permittivity of 9 to 38 by axis. Of two sites it is on the one that is lowest at a charge of −1, by 0.27 eV in PBEsol. Its other charges were started only there, and on another site its levels may differ.", "This Ba has no valence electron left to give once the defect's charge is −1, so at +1 and +3 the further holes are on the host's atoms. Only the nearest neighbours are listed, so longer bonds may be left out.", "The remaining notes are on the crystal's structure and ground state.", "Without spin–orbit coupling, a wide gap in r²SCAN+rVV10 of an oxide of Bi is typically within about 10% of the measured edge of absorption.", "With spin–orbit coupling a gap in r²SCAN+rVV10 is usually too narrow, so it needn't be nearer the real one than the gap without."], "caution": "Some of these results are doubtful; see the notes after them.", "values": {"host_band_gap_eV": 3.72, "stable_charges": null, "transition_levels": [{"charges": "+3/+1", "above_valence_band_eV": null, "below_conduction_band_eV": null}, {"charges": "+1/0", "above_valence_band_eV": 1.1, "below_conduction_band_eV": 2.62}, {"charges": "0/-1", "above_valence_band_eV": 1.17, "below_conduction_band_eV": 2.55}]}, "structure": {"cell": {"a": 19.614, "b": 4.425, "c": 6.076, "beta": 91.65}, "sites": [["Ba", "4i", 0.232, 0, 0.2672], ["Bi", "4i", 0.0993, 0, 0.8142], ["Bi", "4i", 0.4296, 0, 0.736], ["O", "4i", 0.0843, 0, 0.165], ["O", "4i", 0.2022, 0, 0.8403], ["O", "4i", 0.3367, 0, 0.5785], ["O", "4i", 0.4033, 0, 0.0739]], "relaxed_in": "r²SCAN+rVV10", "starting_structure": "a calculated one, made by putting other elements into a structure from the Materials Project or the Crystallography Open Database and relaxing it with the learned potential PET-OMat"}, "ground_state": {"method": "r²SCAN+rVV10", "program": "our DFT code", "energy_above_hull_meV_per_atom": 0, "magnetic_order": "none"}, "notes_on_the_results": {"notes": ["VASP then ran HSE06 on five of the defect's structures and on the perfect cell, with the atoms held. Those are the states that were stable in r²SCAN or might become so, and the hybrid hasn't tested any other charge. The valence-band top is the perfect cell's highest level, moved by r²SCAN's step from its k-point to the true top, and the gap of 3.7 eV is HSE06's by our DFT code. These values leave out spin–orbit coupling, which narrows the ground state's gap by 0.16 eV.", "As the Fermi level rises through the gap, the defect's charge seems to go from +3 to +1, then 0, then −1. (+3/+1) isn't settled: at a charge of +2, its electron might trap itself in so polar a crystal, and no distortion that would trap it was calculated. Whatever that state's energy, the charges +3 and +1 cross 0.92 eV above the valence-band top and 2.80 eV below the conduction-band bottom. The charge of +1 may not be stable at all, since the state at a charge of +2 may lie lower. (+1/0) lies 1.10 eV above the valence-band top and 2.62 eV below the conduction-band bottom. (0/−1) lies 1.17 eV above the valence-band top and 2.55 eV below the conduction-band bottom.", "Counting from the valence-band top, the study from r²SCAN+rVV10's energies, in the same gap, has (+3/0) unsettled at 0.86 eV; (0/−1) at 1.35 eV. That study's energy at a charge of 0 isn't plain r²SCAN's, whose self-interaction tends to spread a carrier. The trapped hole's energy is taken from its orbital, as calculated in the same structure without that carrier.", "At a charge of −1, it has 4 O at 2.40 to 2.80 Å, where Bi had 4 O at 2.02 to 2.32 Å, and lies 0.5 Å off the site. At a charge of 0, with one unpaired electron and 83% of the atoms' spin on one O, it has 4 O at 2.53 to 2.72 Å, where Bi had 4 O at 2.02 to 2.32 Å, and lies 0.5 Å off the site. At a charge of +1, it has 5 O at 2.50 to 2.96 Å, where Bi had 4 O at 2.02 to 2.32 Å, and lies 0.9 Å off the site, and 2 O atoms have moved 0.8 Å off their sites, and two O have formed a bond of 1.51 Å. At a charge of +3, it has 6 O at 2.53 to 3.08 Å, where Bi had 4 O at 2.02 to 2.32 Å, and lies 0.8 Å off the site, and 2 O atoms have moved 1.0 to 1.4 Å off their sites, and two O have formed a bond of 1.49 Å.", "At a charge of +3, HSE06 leaves a force of 0.7 eV/Å, net of any in the perfect cell, on an atom, so that state might gain up to some tenths of an eV by relaxing. With self-interaction taken out, the study in r²SCAN traps a hole 1.35 eV from the valence-band top, at a charge of 0. Methods can differ by half an eV or more on such a carrier, even on one structure.", "At a charge of +3 at least one starting structure didn't settle, or rearranged the whole cell, and is left out.", "The charge 0 is stable by only 0.03 eV, which is within this method's error, so it may not be stable at all. In the study in r²SCAN, the last hole at a charge of +1 is bound hardly more deeply, if at all, than one that traps itself in the perfect crystal, which gains 0.50 eV with its self-interaction avoided. So it may belong or pass to the host, and that charge may not be stable. In such a compound of Bi, HSE06's gap may be too wide as well as too narrow, and the levels' depths err with it.", "The remaining notes are on the crystal's structure and ground state.", "The crystal's relaxation moved far from the starting structure."]}, "run_times": {"this_property": ["Our DFT code, r²SCAN single point (14 atoms, 36 k-points): 8 s on 4 vCPUs (AMD EPYC 9R45).", "Our DFT code, r²SCAN single point (14 atoms, 144 k-points): 12 s on 16 vCPUs (AMD EPYC).", "Our DFT code, r²SCAN single point with band energies, 4 runs (14 atoms): from 13 s (100 k-points, bands at 4 k-points) to 29 s (36 k-points, bands at 90 k-points) on 4 vCPUs (Intel Xeon), summing to 86 s.", "Our DFT code, HSE06 single point with band energies (14 atoms, 25 k-points, bands at 6 k-points): 93 s on 16 vCPUs (AMD EPYC).", "Our DFT code, r²SCAN DFPT Γ-point phonons, permittivity and Born charges with their ground state (14 atoms, 36 k-points, further k-points of its own for the field's response): 1.7 min on 4 vCPUs (Intel Xeon 6975P-C).", "pydefect, finite-size charge corrections, 29 runs: 2 to 3 s each on 4 vCPUs, summing to 67 s.", "Its runs, timed or not, include those on the perfect crystal, and the semilocal search for the defect's structures."]}}